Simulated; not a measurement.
{"material": "amorphous P₂Si₂O₉ on Si", "family": "amorphous insulators on silicon, germanium and other cubic channels", "design": {"channel": "Si", "host": "P", "guest": "Si", "share": 0.5, "nitrogen": 0}, "what": "one cell of amorphous P₂Si₂O₉", "formula": "O81P18Si18", "method": "Quenched from the melt with the learned potential PET-MAD, which also gave the vibrations, and relaxed with its cell in r²SCAN (our DFT code). The gap with vibrations is from one snapshot, so its difference from the gap at rest is noisy. A gap is at Γ. It passes over one filled level for every 20 anions, and up to as many empty ones that are spread over fewer than ten atoms. The optical permittivity is from r²SCAN in VASP.", "check_against_measurements": {"summary": "This method failed its check, against internal photoemission from one group on 12 channels and photoemission from seven groups on silicon. Between channels, a change in the insulator's conduction edge over the channel's valence edge was 0.68 eV off (root mean square), where 0.5 was allowed and predicting no change gives 0.70. A change of insulator was 0.69 eV off for electrons, against 0.64, and 0.87 for holes, against 0.92. Without silica, both were about twice as far off as predicting no change. Against internal photoemission, the conduction edges of insulators other than silica lay 0.5 eV too low on silicon, on average, and 0.5 eV too high on germanium. Barriers for holes were 0.7 eV too high on average, and Al₂O₃'s and HfO₂'s on silicon 0.9 to 2.3 eV too high. Nine of the alloy channels weren't compared, SiGe among them. The channel's gap, which the barrier for electrons subtracts, is unchecked, as are the density, the permittivity and the bonds.", "properties": {}}, "caveats": ["By our own rule, a cell is partly crystallised if its cations' strongest Bragg peak is over half a perfect crystal's. Glassy ones have 0.15 to 0.4 of it, and some lie between.", "The hybrid's gaps of these glasses can miss those of real films by about 2 eV either way. Silica's is 9.9 eV against a measured 8.9 (Afanas'ev and Stesmans, 2000)."], "quench_ps": 13.8, "partly_crystallised": false, "density_g_cm3": 1.997, "optical_permittivity_zz": 2.022, "gap_ev": {"r2scan": 4.871, "hse06": 5.984, "dielectric_dependent_pbe0": 9.336, "dielectric_dependent_pbe0_with_vibrations": 8.721}, "cations": {"P": {"anions_around": 4.0, "median_bond_angstrom": 1.558}, "Si": {"anions_around": 4.056, "median_bond_angstrom": 1.618}}, "largest_force_left_ev_angstrom": 0.046, "structure_from_learned_potential": {"lattice_angstrom": [[12.677, 0.0, 0.0], [0.0, 12.677, 0.0], [0.0, 0.0, 12.677]], "sites_fractional": [["O", 0.7309, 0.9188, 0.056], ["P", 0.0975, 0.2347, 0.1695], ["O", 0.2446, 0.1062, 0.98], ["O", 0.191, 0.2667, 0.8674], ["P", 0.801, 0.5084, 0.0146], ["O", 0.7056, 0.074, 0.1916], ["P", 0.7445, 0.6182, 0.8134], ["O", 0.5713, 0.9836, 0.3259], ["O", 0.3819, 0.2422, 0.3296], ["P", 0.8616, 0.9161, 0.3401], ["O", 0.1761, 0.7911, 0.5284], ["O", 0.14, 0.014, 0.442], ["O", 0.1733, 0.4001, 0.4572], ["O", 0.1771, 0.2427, 0.2633], ["O", 0.4881, 0.6146, 0.0916], ["O", 0.036, 0.1651, 0.5238], ["O", 0.5714, 0.9182, 0.9312], ["O", 0.738, 0.5085, 0.1208], ["Si", 0.7023, 0.5083, 0.4815], ["Si", 0.7839, 0.1013, 0.462], ["O", 0.965, 0.1703, 0.7197], ["O", 0.6532, 0.5636, 0.7423], ["O", 0.6756, 0.5986, 0.3923], ["O", 0.4575, 0.544, 0.6905], ["O", 0.1861, 0.0906, 0.6236], ["P", 0.1356, 0.8028, 0.7814], ["O", 0.9458, 0.8464, 0.3729], ["O", 0.8643, 0.0312, 0.3884], ["P", 0.9435, 0.1087, 0.6253], ["P", 0.1668, 0.2017, 0.9573], ["O", 0.495, 0.665, 0.4061], ["Si", 0.235, 0.9935, 0.6922], ["O", 0.7457, 0.8745, 0.3643], ["P", 0.9032, 0.6886, 0.111], ["Si", 0.8206, 0.4125, 0.1712], ["O", 0.8084, 0.7208, 0.1658], ["O", 0.5675, 0.0476, 0.7749], ["Si", 0.2674, 0.1905, 0.3366], ["O", 0.2249, 0.1893, 0.4594], ["O", 0.1695, 0.2609, 0.0704], ["O", 0.9617, 0.774, 0.0471], ["O", 0.1141, 0.7136, 0.7035], ["O", 0.5483, 0.9617, 0.1219], ["Si", 0.2926, 0.8422, 0.5217], ["O", 0.2424, 0.7803, 0.8326], ["Si", 0.284, 0.7973, 0.9586], ["O", 0.0526, 0.1495, 0.9594], ["Si", 0.7945, 0.0056, 0.1301], ["O", 0.9027, 0.4668, 0.2495], ["Si", 0.0086, 0.0697, 0.0505], ["Si", 0.3313, 0.035, 0.9158], ["O", 0.5699, 0.2838, 0.3254], ["O", 0.3879, 0.7625, 0.5383], ["O", 0.2762, 0.0651, 0.3065], ["O", 0.5748, 0.6833, 0.6036], ["Si", 0.6421, 0.9311, 0.4184], ["Si", 0.1046, 0.6965, 0.5732], ["O", 0.1512, 0.9117, 0.2668], ["O", 0.7202, 0.3982, 0.4221], ["O", 0.087, 0.5369, 0.3389], ["O", 0.4532, 0.3277, 0.1608], ["O", 0.9602, 0.995, 0.6083], ["Si", 0.9727, 0.5662, 0.286], ["O", 0.3081, 0.9298, 0.6124], ["O", 0.5281, 0.4988, 0.2981], ["O", 0.9792, 0.6881, 0.5572], ["O", 0.6416, 0.1035, 0.9629], ["O", 0.0489, 0.8085, 0.866], ["O", 0.1389, 0.9116, 0.7273], ["O", 0.9057, 0.624, 0.3764], ["P", 0.4772, 0.2582, 0.2477], ["Si", 0.583, 0.0436, 0.215], ["P", 0.5682, 0.6011, 0.3298], ["O", 0.6864, 0.0246, 0.4924], ["O", 0.8619, 0.9392, 0.2174], ["O", 0.4286, 0.7865, 0.1879], ["O", 0.1753, 0.7872, 0.0262], ["O", 0.8476, 0.6068, 0.7627], ["O", 0.5722, 0.8468, 0.4809], ["P", 0.3751, 0.5887, 0.0248], ["Si", 0.6958, 0.3031, 0.3418], ["P", 0.5124, 0.7184, 0.1492], ["O", 0.0495, 0.9543, 0.0197], ["O", 0.4035, 0.5146, 0.9413], ["O", 0.2873, 0.5792, 0.1], ["O", 0.2982, 0.901, 0.4068], ["O", 0.0694, 0.1133, 0.1579], ["O", 0.5946, 0.6829, 0.2384], ["O", 0.502, 0.1408, 0.2118], ["O", 0.8822, 0.0706, 0.0648], ["O", 0.804, 0.5549, 0.5423], ["O", 0.7423, 0.1972, 0.3912], ["O", 0.5945, 0.7782, 0.0699], ["O", 0.8627, 0.4038, 0.0444], ["P", 0.1092, 0.4943, 0.4557], ["P", 0.6117, 0.8956, 0.041], ["P", 0.5637, 0.5693, 0.6575], ["Si", 0.0616, 0.8319, 0.9958], ["O", 0.3707, 0.7104, 0.9747], ["O", 0.7527, 0.3241, 0.2282], ["O", 0.448, 0.0788, 0.9327], ["O", 0.9944, 0.4876, 0.5044], ["O", 0.745, 0.5095, 0.9108], ["O", 0.7044, 0.7079, 0.8737], ["O", 0.1577, 0.5907, 0.5211], ["P", 0.1429, 0.1164, 0.513], ["P", 0.2131, 0.9659, 0.3453], ["O", 0.2944, 0.0351, 0.7931], ["O", 0.3247, 0.9167, 0.9625], ["P", 0.5662, 0.0536, 0.8897], ["O", 0.8422, 0.1504, 0.5633], ["Si", 0.5094, 0.7404, 0.5088], ["Si", 0.9162, 0.5929, 0.4997], ["O", 0.8827, 0.6025, 0.0183], ["O", 0.608, 0.4945, 0.5665], ["O", 0.9924, 0.6382, 0.1808], ["O", 0.0041, 0.3005, 0.1808]]}, "structure_after_r2scan": {"lattice_angstrom": [[12.247, -0.238, -0.104], [-0.238, 12.827, 0.271], [-0.104, 0.271, 12.495]], "sites_fractional": [["O", 0.7186, 0.9111, 0.0689], ["P", 0.0902, 0.2381, 0.1501], ["O", 0.2426, 0.1396, 0.9638], ["O", 0.1749, 0.2924, 0.8414], ["P", 0.8084, 0.4951, 0.0372], ["O", 0.702, 0.0704, 0.1949], ["P", 0.7228, 0.599, 0.8373], ["O", 0.5652, 0.9773, 0.3384], ["O", 0.3909, 0.2629, 0.305], ["P", 0.8673, 0.9222, 0.3329], ["O", 0.175, 0.806, 0.5222], ["O", 0.1438, 0.0261, 0.4254], ["O", 0.208, 0.43, 0.4543], ["O", 0.1759, 0.2503, 0.2408], ["O", 0.4492, 0.6154, 0.1095], ["O", 0.0412, 0.1635, 0.5165], ["O", 0.5524, 0.9169, 0.9431], ["O", 0.7713, 0.4772, 0.1536], ["Si", 0.7023, 0.4856, 0.4983], ["Si", 0.7832, 0.0856, 0.4683], ["O", 0.9917, 0.1358, 0.7196], ["O", 0.618, 0.5443, 0.7762], ["O", 0.6624, 0.5718, 0.4063], ["O", 0.435, 0.5073, 0.6778], ["O", 0.2088, 0.095, 0.6044], ["P", 0.1299, 0.8163, 0.7805], ["O", 0.9539, 0.855, 0.369], ["O", 0.8648, 0.0337, 0.3833], ["P", 0.9579, 0.0896, 0.6194], ["P", 0.1546, 0.2229, 0.9325], ["O", 0.4776, 0.637, 0.4222], ["Si", 0.2468, 0.0005, 0.6862], ["O", 0.7468, 0.8748, 0.3492], ["P", 0.8919, 0.6909, 0.114], ["Si", 0.8841, 0.385, 0.1813], ["O", 0.7935, 0.7106, 0.1707], ["O", 0.566, 0.0485, 0.7827], ["Si", 0.2749, 0.2043, 0.3167], ["O", 0.2284, 0.2051, 0.4391], ["O", 0.1478, 0.2822, 0.0466], ["O", 0.9351, 0.7837, 0.04], ["O", 0.1105, 0.7287, 0.7036], ["O", 0.5332, 0.9556, 0.1347], ["Si", 0.2999, 0.8513, 0.5213], ["O", 0.2367, 0.7967, 0.8413], ["Si", 0.2697, 0.821, 0.9701], ["O", 0.0415, 0.1594, 0.9362], ["Si", 0.7861, 0.0093, 0.124], ["O", 0.9699, 0.4637, 0.2407], ["Si", 0.9976, 0.0759, 0.0286], ["Si", 0.3257, 0.0567, 0.9148], ["O", 0.5931, 0.2919, 0.2911], ["O", 0.3867, 0.7636, 0.5385], ["O", 0.2857, 0.0811, 0.293], ["O", 0.5643, 0.659, 0.6171], ["Si", 0.6451, 0.9126, 0.4199], ["Si", 0.1084, 0.706, 0.5735], ["O", 0.1648, 0.9199, 0.257], ["O", 0.7196, 0.3784, 0.4398], ["O", 0.1131, 0.5796, 0.3507], ["O", 0.4719, 0.3127, 0.1214], ["O", 0.972, 0.9811, 0.5901], ["Si", 0.9957, 0.5774, 0.2849], ["O", 0.3217, 0.9293, 0.6187], ["O", 0.4991, 0.4771, 0.3146], ["O", 0.9818, 0.6826, 0.5476], ["O", 0.6514, 0.0916, 0.9729], ["O", 0.0344, 0.8186, 0.8581], ["O", 0.1407, 0.9248, 0.7234], ["O", 0.9038, 0.6042, 0.3692], ["P", 0.4916, 0.2595, 0.2235], ["Si", 0.5764, 0.0382, 0.224], ["P", 0.5493, 0.5754, 0.3457], ["O", 0.6953, 0.994, 0.5043], ["O", 0.8713, 0.9524, 0.2089], ["O", 0.4196, 0.7777, 0.2245], ["O", 0.1554, 0.7986, 0.0316], ["O", 0.8223, 0.5855, 0.7769], ["O", 0.5839, 0.8141, 0.4761], ["P", 0.3665, 0.6201, 0.9994], ["Si", 0.7133, 0.2931, 0.3487], ["P", 0.4917, 0.7092, 0.1715], ["O", 0.0358, 0.9632, 0.0022], ["O", 0.4294, 0.5875, 0.9099], ["O", 0.2555, 0.5869, 0.0315], ["O", 0.311, 0.9227, 0.4091], ["O", 0.0651, 0.1195, 0.1369], ["O", 0.5795, 0.6585, 0.2514], ["O", 0.5, 0.1366, 0.2175], ["O", 0.8684, 0.0773, 0.0465], ["O", 0.8145, 0.5339, 0.5476], ["O", 0.7226, 0.1791, 0.4058], ["O", 0.5745, 0.7735, 0.0884], ["O", 0.8878, 0.401, 0.0433], ["P", 0.1367, 0.5164, 0.4621], ["P", 0.594, 0.8894, 0.0556], ["P", 0.5482, 0.5428, 0.6711], ["Si", 0.0411, 0.8403, 0.9891], ["O", 0.3706, 0.7525, 0.9967], ["O", 0.809, 0.3106, 0.2618], ["O", 0.4502, 0.0887, 0.9412], ["O", 0.017, 0.4887, 0.5037], ["O", 0.7288, 0.4981, 0.9443], ["O", 0.6917, 0.6915, 0.892], ["O", 0.1765, 0.6051, 0.5411], ["P", 0.1519, 0.1235, 0.4976], ["P", 0.2234, 0.9785, 0.3368], ["O", 0.3012, 0.0516, 0.7875], ["O", 0.2961, 0.9446, 0.9717], ["P", 0.5662, 0.0508, 0.8991], ["O", 0.8478, 0.1337, 0.5698], ["Si", 0.5045, 0.7181, 0.5161], ["Si", 0.9243, 0.5799, 0.4957], ["O", 0.8828, 0.5996, 0.0299], ["O", 0.6151, 0.4734, 0.5933], ["O", 0.9956, 0.6625, 0.1841], ["O", 0.9863, 0.2879, 0.1737]]}, "run_times": ["r²SCAN and HSE06 on the channel's crystal in our DFT code (8 atoms): 26 s on 16 vCPUs (Intel Xeon).", "melt, quench and vibrations of the glass with PET-MAD, 6 runs (117 atoms): 1,514 to 3,008 s each on 4 vCPUs (AMD EPYC, Intel Xeon).", "r²SCAN relaxation of the glass in our DFT code, 6 runs (117 atoms): 183 to 1,057 s each on 16 vCPUs (AMD EPYC).", "levels of the glass in our DFT code, once with HSE06 and twice with dielectric-dependent PBE0, 6 runs (117 atoms): 254 to 480 s each on 16 vCPUs (AMD EPYC).", "melt and quench of the insulator on the channel with PET-MAD, 10 runs (234 atoms): 534 to 1,705 s each on 16 vCPUs (AMD EPYC, Intel Xeon).", "r²SCAN relaxation of the stack in our DFT code, 10 runs (234 atoms): 142 to 452 s each on 16 vCPUs (AMD EPYC, Intel Xeon)."]}